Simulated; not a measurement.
{"formula": "Ti3V", "space_group": "Cmcm", "property": "plasma frequency and Fermi velocity", "method": {"name": "r²SCAN", "program": "The DFT code and BoltzTraP2 26.3.1", "known_error": "In our tests on 28 metals, its plasma frequencies missed the measured ones by 13% in the median and were mostly too high, most of all in the magnets Fe and FeSn, at 1.7 and 2.6 times the measured."}, "notes": ["BoltzTraP2 interpolated the bands from 2300 irreducible k-points. The sums over the Fermi surface are at 300 K, without spin–orbit coupling. The plasma frequency is Drude's, unscreened. All electrons are taken to have one mean free path λ, which isn't calculated. Correlations that make electrons heavier are left out.", "These are the figures of the magnetic order that is given, and can change much with that order.", "The remaining notes are on the crystal's structure and ground state.", "r²SCAN can give a metal moments that are too large, or that the real one lacks, and can choose the wrong order."], "structure": {"cell": {"a": 6.515, "b": 9.093, "c": 4.552}, "sites": [["Ti", "4c", 0, 0.1254, 0.25], ["Ti", "8g", 0.2408, 0.377, 0.25], ["V", "4c", 0, 0.6293, 0.25]], "relaxed_in": "r²SCAN", "starting_structure": "a calculated one from the Alexandria database"}, "values": {"plasma_frequency_eV": 3.09, "rms_fermi_velocity_1e5_m_per_s": 2.55, "resistivity_times_mean_free_path_1e-16_ohm_m2": 14.6, "lowest_plasma_frequency_eV": 2.72, "highest_plasma_frequency_eV": 3.63, "resistivity_times_mean_free_path_along_best_axis_1e-16_ohm_m2": 10.5, "resistivity_times_mean_free_path_along_worst_axis_1e-16_ohm_m2": 19.5}, "ground_state": {"method": "r²SCAN", "program": "dft", "energy_above_hull_meV_per_atom": 2, "magnetic_order": "antiferromagnetic"}, "notes_on_the_results": {"notes": ["The plasma frequency is 3.63 eV along a, 2.84 along c and 2.72 along b, with a root mean square of 3.09. On their own k-mesh, these sums have 0.95 states per eV and atom at the Fermi level.", "The resistivity times λ is 10.5 × 10⁻¹⁶ Ω m² along a, 17.1 along c and 19.5 along b, with a harmonic mean of 14.6."]}, "run_times": {"this_property": ["r²SCAN single point with band energies, 14 runs (16 atoms, 320 k-points, spin-polarised): from 21 s (bands at 60 k-points) to 1.7 min (bands at 460 k-points) on 16 vCPUs, summing to 12 min.", "BoltzTraP2, band interpolation and Boltzmann transport, 5 runs (16 atoms, 34 bands): from 6 s (60 irreducible k-points) to 53 s (2,300 irreducible k-points) on 4 vCPUs (AMD EPYC), summing to 87 s.", "Together these used 3.4 vCPU-hours."]}}